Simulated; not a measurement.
{"formula": "LaMn2SiC", "space_group": "Cmcm", "property": "Bader charges", "method": {"name": "r²SCAN, with Bader's analysis of the density", "program": "our DFT code", "known_error": "In our tests on over 100 crystals, our DFT code's and VASP's mean charges of an element differed by 0.01 e in the median, and by about 0.3 e at most, in perchlorates, where our DFT code's match a calculation with all the electrons."}, "notes": ["A Bader charge is not an oxidation state: in a salt it's usually smaller, and in an alloy it also counts how the atoms share the space.", "Our own script averages the atoms' charges, and gives any maximum of the density on a bond between two like atoms of a non-metal or metalloid to those atoms.", "Electrons between the atoms, as in an electride, count as an atom's unless the density has a maximum there.", "The remaining notes are on the crystal's structure and ground state.", "r²SCAN can give a metal moments that are too large, or that the real one lacks, and can choose the wrong order."], "values": {"mean_charges_e": {"La": 1.6, "Mn": 0.47, "Si": -1.06, "C": -1.49}, "mean_basin_volumes_Å3": {"La": 19.7, "Mn": 13.0, "Si": 20.1, "C": 14.2}}, "structure": {"cell": {"a": 3.978, "b": 11.109, "c": 7.24}, "sites": [["La", "4c", 0, 0.4528, 0.25], ["Mn", "8f", 0, 0.1665, 0.0612], ["Si", "4c", 0, 0.7329, 0.25], ["C", "4a", 0, 0, 0]], "relaxed_in": "r²SCAN", "starting_structure": "a calculated one from the Alexandria database"}, "ground_state": {"method": "r²SCAN", "program": "our DFT code", "energy_above_hull_meV_per_atom": 41, "magnetic_order": "antiferromagnetic"}, "run_times": {"this_property": ["Our DFT code, r²SCAN single point with Bader charges (20 atoms, 270 k-points, spin-polarised): 45 s on 16 vCPUs (AMD EPYC)."]}}